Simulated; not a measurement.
{"formula": "SrAl2O4", "space_group": "P2_1", "property": "relaxed structure and ground state", "method": {"name": "PBE", "program": "VASP 6.6.1", "in_general": "The crystal is relaxed with density functional theory in VASP, a plane-wave PAW code, using PBE, a GGA functional, with spin. DFT starts from a learned potential's guess (PET-MAD or PET-OMat) where that lies near the starting structure, and from the starting structure too where the guess goes far. A few collinear magnetic orders are tried wherever a moment survives, and the relaxation keeps the starting symmetry unless such an order lowers it. All this is at 0 K, for perfectly ordered crystals, without zero-point energy, spin–orbit coupling, a Hubbard U or long-range dispersion forces. VASP gives the energies, forces and stresses, and our own optimiser moves the atoms and the cell, with the stress corrected for the finite cutoff."}, "values": {"volume_Å3_per_atom": 14.15, "density_g_per_cm3": 3.45, "formation_energy_eV_per_atom": -3.041, "band_gap_eV": 4.15, "least_direct_gap_eV": 4.25, "magnetic_order": "none"}, "structure": {"cell": {"a": 5.212, "b": 8.915, "c": 8.545, "beta": 93.57}, "sites": [["Sr", "2a", 0.2012, 0, 0.0273], ["Sr", "2a", 0.2542, 0.9932, 0.4851], ["Al", "2a", 0.2037, 0.3221, 0.3188], ["Al", "2a", 0.2201, 0.3221, 0.7075], ["Al", "2a", 0.2741, 0.6527, 0.2004], ["Al", "2a", 0.2851, 0.6596, 0.8109], ["O", "2a", 0.0606, 0.1937, 0.825], ["O", "2a", 0.091, 0.8233, 0.7983], ["O", "2a", 0.0992, 0.5058, 0.7351], ["O", "2a", 0.1185, 0.2754, 0.5113], ["O", "2a", 0.3511, 0.5004, 0.3268], ["O", "2a", 0.3563, 0.6053, 0.0086], ["O", "2a", 0.4134, 0.1755, 0.2699], ["O", "2a", 0.439, 0.8196, 0.2639]], "relaxed_in": "PBE", "starting_structure": "a measured one from the Crystallography Open Database", "before_relaxation": {"space_group": "P2_1", "cell": {"a": 5.163, "b": 8.816, "c": 8.447, "beta": 93.42}, "sites": [["Sr", "2a", 0.202, 0, 0.0292], ["Sr", "2a", 0.2507, 0.9929, 0.4905], ["Al", "2a", 0.2025, 0.3222, 0.3191], ["Al", "2a", 0.2236, 0.3244, 0.7087], ["Al", "2a", 0.2713, 0.6535, 0.2003], ["Al", "2a", 0.2842, 0.6615, 0.8105], ["O", "2a", 0.064, 0.1959, 0.826], ["O", "2a", 0.094, 0.8239, 0.794], ["O", "2a", 0.102, 0.5089, 0.735], ["O", "2a", 0.124, 0.2739, 0.513], ["O", "2a", 0.345, 0.4999, 0.327], ["O", "2a", 0.349, 0.6049, 0.01], ["O", "2a", 0.411, 0.1769, 0.264], ["O", "2a", 0.436, 0.8189, 0.265]]}}, "measured": ["Measured at an unlisted temperature: a = 5.163 Å, b = 8.816 Å, c = 8.447 Å and β = 93.42° (Zeitschrift für anorganische und allgemeine Chemie, 1981; COD 2002284). The relaxed volume is 3.2% larger. In the measured cell, the relaxed fractional coordinates put every atom within 0.06 Å of its measured place."], "notes_on_the_results": {"notes": ["Relaxed SrAl₂O₄: space group P2_1, 28 atoms in the primitive cell, 14.15 Å³ per atom, 3.45 g/cm³", "Neighbours: Sr1 has 7 O at 2.52 to 3.05 Å [1 more O at 3.34 Å]. Sr2 has 7 O (6 at 2.53 to 2.75 and 1 at 3.24 Å) [2 more O at 3.61 to 3.63 Å]. Al1, Al2, Al3 and Al4 have 4 O at 1.76 to 1.79 Å [AlO₄ tetrahedron, angles 102 to 115°]. O1 and O5 have 2 Al at 1.76 to 1.78 Å (124 to 126° apart) and 1 Sr at 2.52 to 2.53 Å. O2 and O6 have 2 Al at 1.77 to 1.78 Å (120 to 140° apart) and 2 Sr (1 at 2.53 to 2.55 and 1 at 3.05 to 3.24 Å). O3, O4, O7 and O8 have 2 Al at 1.76 to 1.79 Å (121 to 138° apart) and 2 Sr at 2.55 to 2.81 Å. The shortest Al–Al distance is 3.08 Å, Sr–Al 3.26 Å and Sr–Sr 3.90 Å.", "Formation energy: −3.041 eV per atom, from fcc Sr (space group Fm-3m), fcc Al (space group Fm-3m) and O₂ molecules.", "Magnetism: no moments survive from a start with parallel spins.", "Band gap (PBE): 4.15 eV, indirect, from the zone-boundary point k = (0.5, 0, 0) to Γ. The least direct gap is 4.25 eV, at Γ. Here k is in the reciprocal axes of the conventional cell."]}, "run_times": {"this_calculation": ["The learned potential PET-MAD, first guess at the structure, which DFT may not use (28 atoms): 14 s on 4 vCPUs (Intel Xeon).", "VASP, PBE single point, 2 runs (28 atoms): 98 s (12 k-points, spin-polarised, light settings) and 2.2 min (54 k-points) on 32 vCPUs (AMD EPYC).", "The learned potential PET-OMat, finite-difference Hessian to precondition DFT's relaxation (28 atoms): 14 s on 4 vCPUs (Intel Xeon).", "VASP, PBE relaxation (28 atoms, 12 k-points, 4 steps): 2.1 min on 32 vCPUs (AMD EPYC).", "VASP, PBE single point with band energies (28 atoms, 24 k-points, bands at 97 k-points): 8.0 min on 32 vCPUs (AMD EPYC).", "Together these used 7.5 vCPU-hours."]}}